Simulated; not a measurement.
{"material": "amorphous Ge₃₆Sb₃₂S₃₂", "family": "selector and phase-change alloys", "design": {"base": "Sb", "second": "S", "second_percent": 32, "third": "Ge", "third_percent": 36, "fourth": null, "fourth_percent": 0}, "nominal_atomic_percent": {"Ge": 36.0, "S": 32.0, "Sb": 32.0}, "method": "One cell of this glass, which learned potentials quenched from the melt and DFT then relaxed. One cell's values scatter about the glass's. The melts were cooled under a load, which was chosen to bring six trial glasses near their measured densities. So fast a quench leaves more disorder than a real glass has, and the composition may really crystallise or unmix. VASP then calculated the cells in r²SCAN+rVV10 at one k-point, without spin. A cell counts as relaxed if no force is over 0.15 eV/Å. A learned potential proposes how the ions follow a strain or a field, and directions in which it slides are pinned. That can leave one cell's modulus a fifth too high. The moduli are Voigt's averages, an upper bound. Neighbours are counted within 0.4 Å of the sum of their covalent radii but not across four-membered rings, and their means are over the atoms. The mean bond length averages each kind of bond's median. The formation energy is from the elements' crystals and molecules, whose runs had their own cutoff and k-meshes, with no correction. The electrons' responses are plain r²SCAN's. The spectrum is of independent electrons on a finer mesh, with the empty bands raised by HSE06's shift. Tauc's line is fitted where α is 100,000 to 400,000 per cm. The index is at 1550 nm, from that spectrum alone. The index leaves out the defects' absorption, below the Tauc gap or under 0.25 eV in r²SCAN. A nearly gapless cell's index can be a fifth from the others'.", "check_against_measurements": {"summary": "Against measurements on chalcogenide films and glasses, this method's mean error, and its root-mean-square error in a change, were: density 3% low and 4% (32 cases, and 1 with no value); Young's modulus 14% low and 20% (32 cases); index 7% high and 11% (18 cases); dielectric constant κ 4% high and 24% (8 cases, and 2 with no value); Tauc gap 22% low and 29% (27 cases). Over amorphous materials of all sorts, they were 1% high and 2% for 50 bond lengths, and 1% high and 13% for 53 coordination numbers. Between like materials the Tauc gap did no better than predicting no change. There were too few cases to judge dielectric constant κ. No formation energy or thermal conductivity was compared.", "properties": {"density": {"bar": "met", "least_change_taken_as_resolved": "10%"}, "Young's modulus": {"bar": "missed, with an error in a change of 20%, against a bar of 13% and 44% for predicting no change", "least_change_taken_as_resolved": "22%"}, "refractive index": {"bar": "missed, with an error in a change of 11%, against a bar of 3.5% and 22% for predicting no change", "least_change_taken_as_resolved": "13%"}, "mean bond length": {"bar": "missed, with an error in a change of 2.7% among films, against a bar of 2% and 22% for predicting no change", "least_change_taken_as_resolved": "4%"}, "mean coordination number": {"bar": "missed, with an error in a change of 13% (15% among films), against a bar of 10% and 69% for predicting no change", "least_change_taken_as_resolved": "17%"}}, "failed": {"Tauc gap, between like materials": "an error in a change of 29%, against a bar of 9% and 24% for predicting no change"}}, "atoms_in_the_cell": {"Ge": 36, "S": 32, "Sb": 32}, "density_g_per_cm3": 4.692, "youngs_modulus_gpa": 37.724, "mean_coordination": 3.08, "mean_bond_length_angstrom": 2.539, "formation_energy_ev_per_atom": -0.029, "refractive_index": 4.173, "tauc_gap_ev": 0.454, "bulk_modulus_gpa": 25.413, "shear_modulus_gpa": 15.058, "hse06_gap_between_levels_at_gamma_ev": 0.501, "failures": ["It gave no response to a field. Its gap in r²SCAN is under 0.25 eV, which is too narrow for a finite field."], "structure_from_the_learned_potential": {"cubic_cell_side_angstrom": 13.845, "positions_angstrom": {"Ge": [[4.549, 12.802, 1.235], [0.503, 2.66, 6.93], [5.385, 5.67, 11.725], [7.984, 2.341, 4.786], [10.035, 9.379, 5.644], [0.044, 7.747, 9.591], [12.728, 4.204, 10.216], [9.48, 3.07, 0.27], [5.824, 11.665, 12.211], [2.497, 1.677, 7.912], [4.135, 9.158, 1.984], [1.188, 7.937, 1.667], [11.97, 6.554, 10.747], [0.2, 8.363, 5.963], [6.955, 3.873, 6.43], [1.198, 3.569, 11.104], [7.753, 12.635, 10.951], [3.027, 9.903, 8.819], [4.013, 1.555, 6.013], [8.165, 8.189, 11.339], [1.607, 12.1, 6.143], [2.297, 9.76, 6.43], [10.326, 6.457, 0.476], [10.069, 11.677, 10.947], [7.717, 5.361, 2.644], [2.548, 4.793, 0.166], [7.037, 0.019, 5.073], [12.347, 1.479, 12.682], [0.16, 2.272, 4.504], [2.066, 13.099, 8.289], [7.741, 9.207, 4.704], [3.261, 2.934, 9.872], [11.419, 13.021, 12.534], [10.946, 1.997, 7.163], [9.095, 12.918, 7.928], [4.48, 9.758, 5.217]], "S": [[4.108, 1.103, 1.29], [5.617, 0.206, 6.816], [8.912, 12.667, 5.716], [6.613, 12.876, 0.184], [8.124, 0.887, 11.594], [6.393, 9.904, 6.399], [9.381, 1.195, 8.53], [1.43, 6.249, 8.503], [12.126, 3.476, 4.137], [7.215, 12.225, 8.827], [1.875, 9.834, 2.592], [0.172, 6.484, 3.006], [10.802, 11.76, 8.794], [3.161, 7.16, 0.904], [13.209, 9.186, 7.938], [11.255, 3.005, 11.47], [10.207, 8.115, 1.989], [13.609, 8.336, 0.01], [7.44, 10.562, 2.939], [6.894, 6.737, 1.108], [4.703, 7.973, 3.904], [4.673, 4.218, 13.293], [3.926, 11.973, 8.925], [9.906, 4.783, 2.032], [13.276, 11.842, 13.055], [12.917, 1.226, 7.941], [1.87, 3.303, 3.482], [11.436, 1.721, 0.971], [1.778, 5.598, 11.939], [4.822, 3.652, 5.573], [4.75, 8.596, 9.41], [8.07, 1.727, 1.52]], "Sb": [[4.764, 5.011, 9.198], [8.008, 5.906, 12.783], [6.405, 3.057, 2.777], [6.052, 1.44, 13.157], [12.351, 11.224, 1.422], [9.78, 10.026, 0.513], [3.225, 11.368, 13.217], [4.152, 8.087, 11.785], [10.448, 6.636, 5.527], [7.612, 6.452, 5.121], [6.819, 3.035, 8.964], [11.137, 4.514, 8.0], [12.853, 6.054, 13.281], [1.036, 2.012, 13.34], [0.234, 12.458, 10.097], [6.47, 9.285, 13.075], [10.283, 8.205, 8.007], [2.866, 13.56, 4.312], [10.639, 9.17, 11.715], [0.212, 13.817, 3.14], [1.372, 9.808, 10.865], [2.174, 13.66, 11.882], [12.91, 12.527, 5.487], [4.587, 0.796, 10.711], [7.676, 7.225, 8.858], [5.441, 11.914, 3.643], [10.268, 13.249, 1.107], [2.065, 5.578, 4.335], [8.927, 4.833, 9.838], [12.346, 9.913, 4.411], [0.098, 5.488, 6.561], [10.596, 1.532, 4.545]]}}, "structure_relaxed_by_dft": {"cubic_cell_side_angstrom": 13.868, "positions_angstrom": {"Ge": [[4.467, 12.834, 1.244], [0.557, 2.642, 6.87], [5.32, 5.687, 11.757], [8.046, 2.423, 4.875], [10.079, 9.417, 5.652], [13.848, 7.778, 9.478], [12.741, 4.139, 10.174], [9.455, 3.028, 0.388], [5.778, 11.64, 12.233], [2.549, 1.703, 7.945], [4.151, 9.201, 1.948], [1.191, 7.956, 1.621], [12.018, 6.516, 10.708], [0.213, 8.399, 5.889], [7.016, 3.898, 6.534], [1.167, 3.475, 11.112], [7.726, 12.593, 10.979], [3.065, 9.955, 8.754], [4.07, 1.591, 6.033], [8.17, 8.104, 11.48], [1.607, 12.191, 6.071], [2.313, 9.828, 6.354], [10.422, 6.361, 0.523], [10.022, 11.588, 11.03], [7.683, 5.395, 2.72], [2.49, 4.78, 0.213], [7.127, 0.069, 5.109], [12.335, 1.411, 12.716], [0.226, 2.28, 4.44], [2.049, 13.172, 8.243], [7.806, 9.318, 4.659], [3.286, 2.923, 9.949], [11.381, 12.984, 12.573], [10.934, 2.02, 7.218], [9.131, 12.918, 8.001], [4.507, 9.877, 5.151]], "S": [[4.038, 1.134, 1.155], [5.668, 0.24, 6.842], [9.027, 12.726, 5.788], [6.52, 12.939, 0.155], [8.14, 0.784, 11.694], [6.409, 9.999, 6.357], [9.497, 1.138, 8.696], [1.452, 6.351, 8.409], [12.176, 3.498, 4.254], [7.195, 12.261, 8.836], [1.858, 9.908, 2.45], [0.117, 6.555, 2.974], [10.757, 11.638, 8.877], [3.154, 7.108, 0.948], [13.097, 9.194, 7.842], [11.314, 3.086, 11.652], [10.247, 8.062, 1.998], [13.744, 8.306, 13.714], [7.518, 10.636, 2.866], [6.898, 6.765, 1.142], [4.631, 8.035, 3.887], [4.617, 4.264, 13.382], [3.913, 12.045, 8.843], [9.867, 4.762, 2.151], [13.234, 11.714, 12.924], [12.948, 1.305, 7.968], [1.916, 3.4, 3.434], [11.467, 1.673, 1.016], [1.732, 5.56, 11.95], [4.876, 3.682, 5.601], [4.892, 8.84, 9.507], [8.091, 1.647, 1.641]], "Sb": [[4.782, 4.99, 9.224], [7.915, 5.78, 12.888], [6.427, 3.035, 2.859], [6.039, 1.496, 13.215], [12.492, 11.266, 1.427], [9.902, 10.019, 0.575], [3.139, 11.307, 13.224], [4.182, 8.18, 11.805], [10.33, 6.676, 5.538], [7.476, 6.642, 5.121], [6.824, 2.952, 9.01], [11.106, 4.569, 8.009], [13.124, 6.003, 13.1], [1.019, 1.89, 13.349], [0.208, 12.481, 10.033], [6.49, 9.279, 13.187], [10.199, 8.197, 8.049], [2.953, 13.641, 4.282], [10.677, 9.079, 11.794], [0.329, 0.03, 3.018], [1.344, 9.838, 10.762], [2.167, 13.62, 11.826], [12.951, 12.622, 5.381], [4.628, 0.768, 10.756], [7.639, 7.137, 8.998], [5.476, 12.02, 3.631], [10.338, 13.22, 1.222], [2.009, 5.665, 4.355], [8.911, 4.734, 9.945], [12.357, 10.0, 4.383], [0.047, 5.415, 6.554], [10.615, 1.554, 4.597]]}}, "run_times": ["melt and quench on a learned NEP in LAMMPS, and an anneal on PET-MAD-S 1.6, 6 runs (100 atoms): 1,086 to 1,177 s each on 4 vCPUs (AMD EPYC).", "r²SCAN+rVV10 relaxation in VASP, 6 runs (100 atoms): 507 to 790 s each on 16 vCPUs (AMD EPYC, Intel Xeon).", "r²SCAN response to a field in VASP, with no result, 3 runs: 91 to 16,373 s each on 16 vCPUs (AMD EPYC).", "r²SCAN+rVV10 elastic constants in VASP, 6 runs (100 atoms): 599 to 1,449 s each on 16 vCPUs (AMD EPYC, Intel Xeon).", "HSE06 levels in VASP, 4 runs (100 atoms): 123 to 183 s each on 16 vCPUs (AMD EPYC).", "r²SCAN optical spectrum in VASP, 4 runs (100 atoms): 475 to 555 s each on 16 vCPUs (AMD EPYC, Intel Xeon).", "r²SCAN response to a field in VASP (100 atoms): 4,189 s on 16 vCPUs (AMD EPYC).", "r²SCAN+rVV10 force constants in VASP (100 atoms): 602 s on 16 vCPUs (Intel Xeon)."]}